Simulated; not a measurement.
{"formula": "Ti3O3N2", "space_group": "Cm", "property": "point defect", "of": {"defect": "S on N's site", "site": ["N", "2a", 0.8192, 0, 0.0599]}, "method": {"name": "r²SCAN supercell at one k-point, searched from several starting structures in PBEsol, relaxed in VASP, given its energies by single points in our DFT code, corrected for its size, and set against HSE06's band edges", "program": "VASP 6.6.1 for the supercells' structures, with our DFT code for their energies, our DFT code for the band edges and the permittivity, and pydefect 0.10.1 for the correction", "known_error": "Twenty donors' levels were 0.15 eV from measured ones on average, but the seven deeper than 0.1 eV were 0.4 off and the worst 1.4; formation energies were 0.5 eV off for Schottky and Frenkel pairs, nearly all in halides, and a like calculation of neutral oxygen vacancies was 0.8 eV off. All those tests but the oxygen vacancies' had VASP's energies for the supercells, and not our DFT code's. The cells weren't relaxed again in our DFT code, which would usually change the energies only slightly."}, "notes": ["Only the nearest neighbours are listed, so longer bonds may be left out. In such a compound of Ti, HSE06's gap may be too wide as well as too narrow, and the levels' depths err with it. The edges' error also passes into the formation energies of charged states, and of those with a shallow or localised carrier.", "The remaining notes are on the crystal's structure and ground state.", "The gap in r²SCAN is typically 20 to 30% too narrow, by our tests."], "caution": "Some of these results are doubtful; see the notes after them.", "values": {"host_band_gap_eV": 2.98, "stable_charges": [1, 0], "further_charges_may_be_stable": true, "transition_levels": [{"charges": "+1/0", "above_valence_band_eV": 2.96, "below_conduction_band_eV": 0.01, "kind": "shallow donor"}], "formation_energy_with_fermi_level_at_valence_band_top_eV": {"+1": -1.0, "0": 1.97}, "formation_energy_with_fermi_level_in_mid_gap_eV": 0.49, "growth_for_these_energies": {"chemical_potentials_from_elements_at_0_K_eV": {"S": -0.26, "N": 0.0}, "in_equilibrium_with": ["the phases into which the crystal would decompose, in its place", "solid Ti₈N₉ from our own calculations", "solid TiS₂ from the Materials Project"]}}, "structure": {"cell": {"a": 9.812, "b": 3.777, "c": 9.899, "beta": 90.57}, "sites": [["Ti", "2a", 0, 0, 0], ["Ti", "2a", 0.0079, 0, 0.3932], ["Ti", "2a", 0.0652, 0, 0.6951], ["Ti", "2a", 0.675, 0, 0.1936], ["Ti", "2a", 0.7204, 0, 0.4966], ["Ti", "2a", 0.73, 0, 0.8882], ["O", "2a", 0.1121, 0, 0.1842], ["O", "2a", 0.5503, 0, 0.0184], ["O", "2a", 0.6155, 0, 0.6898], ["O", "2a", 0.8186, 0, 0.3256], ["O", "2a", 0.909, 0, 0.8215], ["O", "2a", 0.9099, 0, 0.559], ["N", "2a", 0.1694, 0, 0.8663], ["N", "2a", 0.1708, 0, 0.5209], ["N", "2a", 0.5591, 0, 0.3649], ["N", "2a", 0.8192, 0, 0.0599]], "relaxed_in": "r²SCAN", "starting_structure": "a calculated one from the Alexandria database"}, "ground_state": {"method": "r²SCAN", "program": "our DFT code", "energy_above_hull_meV_per_atom": 36, "magnetic_order": "none"}, "notes_on_the_results": {"notes": ["Charges from +1 to −1 were calculated, in a supercell of 80 atoms whose images lie 9.8 Å apart. There, at one mean-value k-point, away from Γ, VASP relaxed twelve defect structures with PBEsol, and then, with r²SCAN, the best at each charge that the defect held. A relaxation stops, often at its first step in the second functional, once it is predicted to gain under 4 meV more in the first or 8 meV in the second, and that gain is counted. One that runs out of steps may have up to 50 meV left. The size correction (after Kumagai and Oba) uses a static permittivity of 26 to 57 by axis. Of three sites it is on the one that is lowest at a charge of +1, by 0.23 and 0.63 eV in PBEsol. Its other charges were started only there, and on another site its levels may differ. Of the four sites that N has, only three were calculated.", "Aligned by the mean electrostatic potential, HSE06's valence-band top lies 0.41 eV below r²SCAN's, and its conduction-band bottom 0.51 eV above r²SCAN's, whose gap is 2.06 eV with the supercell's settings. Unless it is said below, a deep level stays put while those edges move, so its depth changes by that edge's shift.", "The formation energies and levels are from single points in our DFT code with r²SCAN, at the same k-point, on the structures that VASP relaxed: the perfect cell's and the defect's at a charge of +1. The elements' energies are our DFT code's too, as the chemical potentials are. The structures, the spins, the orbitals that decide which states count and the band masses are VASP's. So are r²SCAN's own gap and band edges above.", "The level (+1/0) is shallow: no deeper state of its electron was found by a search that began in PBEsol, and a hydrogen-like model with a calculated band mass of 1.3 free-electron masses binds it by roughly 0.013 eV.", "At a charge of +1, it has 3 Ti at 2.28 to 2.33 Å and 2 O at 2.65 to 2.71 Å, where N had 3 Ti at 1.88 to 1.95 Å and 1 O at 2.63 Å, and lies 0.7 Å off the site.", "By these energies the crystal can't form from N₂ and O₂ at 1000 K and 1 bar (−1.03 eV for N and −1.10 eV for O), so, of the growths that its competing phases allow, the one that needs the least of those gases is taken, whether or not it is the best. These energies put the crystal 36 meV per atom above its competing phases of other formulas, so it is taken as level with them, which narrows the chemical potentials' range or fixes them.", "At a charge of −1 the extra electrons spread widely from each of the search's usual starting structures that settled in PBEsol, whose conduction band lies too low. So four distorted starting structures were relaxed again at a k-point where that band lies 0.06 eV higher. None gave a settled structure with those electrons localised in the gap. A DX centre isn't ruled out.", "With the Fermi level less than 1.00 eV above the valence-band top its energy is below zero, so it would form until it had pushed the Fermi level back. The supercell's shape and volume were held, and the strain around this S reaches its images, so the formation energies may be too high or too low.", "The remaining notes are on the crystal's structure and ground state.", "Another structure of this formula, one from the Materials Project in space group Cm too but with its atoms arranged differently, lies 26 meV per atom below the crystal."]}, "run_times": {"this_property": ["Our DFT code, r²SCAN single point (16 atoms, 48 k-points): 12 s on 4 vCPUs (AMD EPYC).", "Our DFT code, HSE06 single point with band energies (16 atoms, 60 k-points, bands at 4 k-points): 2.1 min on 16 vCPUs (AMD EPYC).", "Our DFT code, r²SCAN single point with band energies (16 atoms, 108 k-points, bands at 4 k-points): 21 s on 4 vCPUs (AMD EPYC).", "Our DFT code, r²SCAN DFPT Γ-point phonons, permittivity and Born charges with their ground state (16 atoms, 80 k-points, further k-points of its own for the field's response): 61 s on 16 vCPUs (AMD EPYC).", "pydefect, finite-size charge corrections, 16 runs: 2 to 3 s each on 4 vCPUs, summing to 36 s.", "Our DFT code, r²SCAN single point, 2 runs (80 atoms, 1 k-point): 28 s and 35 s (charged cell) on 4 vCPUs (Intel Xeon).", "Its runs, timed or not, include those on the perfect crystal, and any on an element, but not those behind its hull of competing phases."]}}